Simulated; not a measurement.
{"formula": "Ca4IrO6", "space_group": "R-3c", "property": "pair of antisites", "of": {"defect": "Ca and Ir on each other's sites", "charge": 0}, "method": {"name": "r²SCAN supercell, relaxed in a fixed cell", "program": "dft", "known_error": "It wasn't checked against measurement; in seven tests a larger cell changed it by up to 0.34 eV, and may change it by more where the two atoms aren't neighbours or leave their sites."}, "notes": ["Two nearby atoms of unlike elements, from among Ca and Ir, were exchanged in a ferromagnetic supercell of 88 atoms that repeats every 11.1 Å, and all atoms were relaxed in the fixed cell.", "An element's sites are numbered in the order in which the structure lists them.", "The values leave out spin–orbit coupling.", "The remaining notes are on the crystal's structure and ground state.", "The ground state's two gaps alone don't show whether spin–orbit coupling has inverted the bands.", "Without a U, r²SCAN can turn an insulating oxide or halide with moments into a metal.", "The magnetic orders were compared without spin–orbit coupling, which is strong on Ir, and can change which is lowest.", "r²SCAN can give a metal moments that are too large, or that the real one lacks, and can choose the wrong order."], "caution": "The crystal's structure or ground state is in some doubt; see the notes after the results.", "structure": {"cell": {"a": 9.328, "c": 11.144}, "sites": [["Ca", "6a", 0, 0, 0.25], ["Ca", "18e", 0.3615, 0, 0.25], ["Ir", "6b", 0, 0, 0], ["O", "36f", 0.0321, 0.1918, 0.3959]], "relaxed_in": "r²SCAN", "starting_structure": "a measured one from the Crystallography Open Database"}, "values": {"energy_to_exchange_two_nearby_atoms_eV": 3.04}, "ground_state": {"method": "r²SCAN", "program": "dft", "energy_above_hull_meV_per_atom": 30, "magnetic_order": "ferromagnetic", "kind_of_order_is_decided_in_this_method": false}, "notes_on_the_results": {"notes": ["The cheapest pair is Ca1–Ir (2.79 Å), whose exchange takes 3.04 eV.", "The mean distance to the atoms that were nearest to each site goes from 2.32 to 2.03 Å with Ir on Ca1's site (6 O, which end at 1.95 to 2.11 Å) and from 2.03 to 2.28 Å with Ca on Ir's site (6 O). The distances that shorten by 0.4 Å or more, to under 3.6 Å, are 3 Ca–O from 4.12 to 3.02 Å, 1 Ca–O from 4.52 to 3.60 Å, 3 O–O from 3.29 to 2.83 Å, 4 O–O from 4.15 to 3.12 Å and 2 O–O from 4.17 to 3.20 Å. Besides, 3 O move by 1.1 Å.", "The exchanged atoms' moments: Ir +0.0 μB, against +0.5 on its own site. Each is counted in a sphere whose size follows the atom's shortest bond, so part of a change can come from that. It changes the crystal's net moment by −2.00 μB.", "A learned potential (PET-OMat) gave DFT its first guess, and found no other low minimum by pushing the atoms around this pair, leaving aside any in which it goes back. Further pairs were relaxed only with that potential, which puts Ca2–Ir (3.14 Å), another Ca2–Ir (3.14 Å) and Ca2–Ir (3.11 Å) higher, though it can misrank them.", "The remaining notes are on the crystal's structure and ground state.", "The magnetic order is undecided, since the lowest states are too close to rank with confidence.", "A distortion to a lower symmetry strains the crystal by up to 1.0% and shifts atoms by up to 0.03 Å, which is averaged out in the structure that is given."]}, "run_times": {"this_property": ["The learned potential PET-OMat, relaxations of a supercell with an antisite pair (88 atoms, 4 defect positions): 77 s on 16 vCPUs (AMD EPYC).", "r²SCAN relaxation in a fixed cell, 2 runs (88 atoms, 16 k-points, spin-polarised, 6 steps): 3.9 to 5.2 min each on 16 vCPUs (AMD EPYC).", "r²SCAN single point, 4 runs (spin-polarised): from 12 s (22 atoms, 64 k-points) to 2.4 min (88 atoms, 16 k-points) on 16 vCPUs (AMD EPYC), summing to 5.8 min.", "r²SCAN single point (88 atoms, 150 k-points, spin-polarised): 10 min on 32 vCPUs (AMD EPYC).", "Together these used 9.9 vCPU-hours.", "Its runs, timed or not, include those on the perfect crystal."]}}